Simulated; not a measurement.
{"formula": "TlIn2Br2Cl", "space_group": "I4/mmm", "property": "spin–orbit splittings at the band edges", "method": {"name": "r²SCAN with spin–orbit coupling", "program": "dft", "known_error": "In our tests on 11 semiconductors with no atom heavier than tellurium, r²SCAN's split-off energies were typically 5% under the measured ones (in Carrier and Wei, arXiv:cond-mat/0403409), while its gaps are usually too narrow, and its spin splittings have had only one test against measurement (Sakano et al., arXiv:1205.3005)."}, "notes": ["The bands, and so the gap, were made self-consistent with spin–orbit coupling, with no atom moved.", "The crystal has an inversion, which with time reversal keeps every level twofold, so no band's spins are split.", "Coordinates of k are in the reciprocal axes of the conventional cell.", "The remaining notes are on the crystal's structure and ground state.", "Without spin–orbit coupling, the gap in r²SCAN+rVV10 of a halide of Tl or Pb is typically about 10% too narrow.", "With spin–orbit coupling a gap in r²SCAN+rVV10 is usually too narrow, so it needn't be nearer the real one than the gap without."], "values": {"r²SCAN_gap_without_the_coupling_eV": 1.35, "r²SCAN_gap_with_the_coupling_eV": 1.23, "valence_top_at": "zone-boundary point k = (0.5, 0, 0.5)", "conduction_bottom_at": "zone-boundary point k = (0.5, 0, 0.5)", "valence_spin_splitting_meV": 0, "valence_spin_splitting_coefficient_α_eV_Å": 0, "conduction_spin_splitting_meV": 0, "conduction_spin_splitting_coefficient_α_eV_Å": 0}, "structure": {"cell": {"a": 4.586, "c": 19.461}, "sites": [["Tl", "2a", 0, 0, 0], ["In", "4e", 0, 0, 0.3377], ["Br", "4e", 0, 0, 0.1701], ["Cl", "2b", 0, 0, 0.5]], "relaxed_in": "r²SCAN+rVV10", "starting_structure": "a calculated one from the Alexandria database"}, "ground_state": {"method": "r²SCAN+rVV10", "program": "dft", "energy_above_hull_meV_per_atom": 75, "magnetic_order": "none"}, "notes_on_the_results": {"notes": ["Without the coupling, neither edge is a threefold level that lies clear of the other bands, so no split-off energy is given."]}, "run_times": {"this_property": ["r²SCAN single point, 2 runs (6 atoms): 6 s (75 k-points) and 7 s (243 k-points) on 4 vCPUs (Intel Xeon).", "r²SCAN single point with band energies, 2 runs (6 atoms, 75 k-points): 7 s (bands at 18 k-points) and 8 s (bands at 50 k-points) on 4 vCPUs (Intel Xeon).", "r²SCAN+SOC single point with band energies (6 atoms, 75 k-points, with a search for the band edges over many further k-points): 7 s on 16 vCPUs (Intel Xeon).", "Together these used 3.7 vCPU-minutes."]}}